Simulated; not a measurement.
{"formula": "AgSbSe2F6", "space_group": "C2/c", "property": "surface energy and band edges", "of": {"face": "(0 0 1)", "terminations": ["F, with Ag (out of AgF) at 1.01 Å and F at 1.81 Å beneath it as cut", "F, with F (out of AgF) at 0.18 Å, F at 0.39 Å, SeF at 0.63 Å, Se at 0.80 Å and Se at 1.31 Å beneath it as cut"]}, "method": {"name": "r²SCAN on a slab", "program": "dft"}, "notes": ["The cut isn't flat, but goes round some atoms.", "The cut breaks 5.2 Ag–F (2.41 to 2.57 Å) and 2.6 Ag–Se (2.78 to 3.13 Å) bonds per nm², for the two new faces together.", "The slab's two sides differ, so its energy and stress are their means, and any pair of numbers is in the order of the terminations.", "The slab is bare and stoichiometric. A learned potential (PET-OMat) chose its cut.", "The values leave out spin–orbit coupling.", "The remaining notes are on the crystal's structure and ground state.", "r²SCAN puts Cu's and Ag's filled d levels too high, so such a compound's gap is typically 1 to 2 eV too narrow, and can close."], "caution": "Some of these results are doubtful; see the notes after them.", "values": {"mean_surface_energy_J_per_m2": null, "ionisation_energy_eV": null, "electron_affinity_eV": null}, "structure": {"cell": {"a": 21.846, "b": 10.665, "c": 10.721, "beta": 118.8}, "sites": [["Ag", "4e", 0, 0.026, 0.25], ["Ag", "8f", 0.1686, 0.4756, 0.6555], ["Sb", "4c", 0.25, 0.25, 0], ["Sb", "4d", 0.25, 0.25, 0.5], ["Sb", "4e", 0, 0.4749, 0.25], ["Se", "8f", 0.0461, 0.1727, 0.6067], ["Se", "8f", 0.0673, 0.1616, 0.0873], ["Se", "8f", 0.1045, 0.0285, 0.5332], ["F", "4e", 0, 0.2974, 0.25], ["F", "4e", 0, 0.6524, 0.25], ["F", "8f", 0.0519, 0.4764, 0.4518], ["F", "8f", 0.0846, 0.474, 0.2407], ["F", "8f", 0.1653, 0.2874, 0.5024], ["F", "8f", 0.1694, 0.1514, 0.8953], ["F", "8f", 0.1931, 0.3803, 0.0102], ["F", "8f", 0.2056, 0.1182, 0.3692], ["F", "8f", 0.2251, 0.3644, 0.3469], ["F", "8f", 0.2397, 0.3202, 0.8277]], "relaxed_in": "r²SCAN", "starting_structure": "a measured one from the Crystallography Open Database", "slab": {"atoms": 180, "thickness_A": 28.2, "surface_cell": {"a": 10.66, "b": 12.16, "gamma": 116.0}}}, "ground_state": {"method": "r²SCAN", "program": "dft", "energy_above_hull_meV_per_atom": 0, "magnetic_order": "none"}, "notes_on_the_results": {"notes": ["As cut, the slab has an electric field inside, from a polar cut or from charge that passes between its sides, and it wasn't relaxed. Another termination of this face needn't have one. Such a field tilts a slab's levels, and makes its energy depend on its thickness. So its figures are unreliable, and none is given as a value."], "on_the_method": {"known_error": "None applies, since it gives no value."}}, "run_times": {"this_property": ["The learned potential PET-OMat, first guess at the structure, which DFT may not use (60 atoms): 15 s on 4 vCPUs (Intel Xeon).", "The learned potential PET-OMat, screening and relaxations of candidate slabs, 4 runs: from 4.0 min (at most 128 atoms, 1 face) to 14 min (at most 128 atoms, 12 faces) on 16 vCPUs (AMD EPYC), summing to 32 min.", "r²SCAN single point, 16 runs: from 21 s (60 atoms, 12 k-points) to 10 min (180 atoms, 4 k-points, cell with vacuum) on 16 vCPUs, summing to 47 min.", "r²SCAN single point, 2 runs (180 atoms, cell with vacuum): 23 min (30 k-points) and 25 min (36 k-points) on 32 vCPUs (Intel Xeon).", "r²SCAN relaxation in a fixed cell, 5 runs (4 k-points, cell with vacuum): from 4.4 min (120 atoms, 8 steps) to 12 min (180 atoms, 11 steps) on 16 vCPUs (Intel Xeon), summing to 39 min.", "r²SCAN single point with band energies, 4 runs: from 14 s (60 atoms, 8 k-points, bands at 1 k-point) to 15 min (180 atoms, 4 k-points, bands at 14 k-points, cell with vacuum) on 16 vCPUs (Intel Xeon), summing to 26 min.", "HSE06 single point with band energies (60 atoms, 6 k-points, bands at 1 k-point): 86 s on 32 vCPUs (Intel Xeon).", "HSE06 single point (120 atoms, 4 k-points, cell with vacuum): 11 min on 16 vCPUs (Intel Xeon).", "Together these used 68 vCPU-hours.", "These runs were for 5 cuts of its faces together."]}}